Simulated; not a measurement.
{"formula": "Zr5Ge3", "space_group": "I4/mcm", "property": "Bader charges", "method": {"name": "r²SCAN, with Bader's analysis of the density", "program": "our DFT code", "known_error": "In our tests on over 100 crystals, our DFT code's and VASP's mean charges of an element differed by 0.01 e in the median, and by about 0.3 e at most, in perchlorates, where our DFT code's match a calculation with all the electrons."}, "notes": ["Sites are numbered by element in the order of the structure's list, and are given only where an element's atoms differ by 0.05 e or more.", "A Bader charge is not an oxidation state: in a salt it's usually smaller, and in an alloy it also counts how the atoms share the space.", "Our own script averages the atoms' charges, and gives any maximum of the density on a bond between two like atoms of a non-metal or metalloid to those atoms.", "Electrons between the atoms, as in an electride, count as an atom's unless the density has a maximum there."], "structure": {"cell": {"a": 7.1, "c": 12.553}, "sites": [["Zr", "4c", 0, 0, 0], ["Zr", "16l", 0.1616, 0.6616, 0.1502], ["Ge", "4a", 0, 0, 0.25], ["Ge", "8h", 0.3645, 0.8645, 0]], "relaxed_in": "r²SCAN", "starting_structure": "a calculated one from the Alexandria database"}, "values": {"mean_charges_e": {"Zr": 1.05, "Ge": -1.76}, "charges_of_unlike_sites_e": {"Ge1": -1.94, "Ge2": -1.66}, "mean_basin_volumes_Å3": {"Zr": 17.3, "Ge": 24.0}}, "ground_state": {"method": "r²SCAN", "program": "our DFT code", "energy_above_hull_meV_per_atom": 62, "magnetic_order": "none"}, "notes_on_the_results": {"notes": ["The remaining notes are on the crystal's structure and ground state.", "The crystal lies 62 meV per atom above another structure of this formula, one from the Materials Project in space group P6_3/mcm."]}, "run_times": {"this_property": ["Our DFT code, r²SCAN single point with Bader charges (16 atoms, 288 k-points): 51 s on 4 vCPUs (AMD EPYC)."]}}